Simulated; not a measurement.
{"formula": "YFeCrO5", "space_group": "P2_1/c", "property": "Bader charges", "method": {"name": "r²SCAN+U (U = 2.5 eV on Fe and 1 eV on Cr), with Bader's analysis of the density", "program": "our DFT code", "known_error": "In our tests on over 100 crystals, our DFT code's and VASP's mean charges of an element differed by 0.01 e in the median, and by about 0.3 e at most, in perchlorates, where our DFT code's match a calculation with all the electrons."}, "notes": ["Sites are numbered by element in the order of the structure's list, and are given only where an element's atoms differ by 0.05 e or more.", "A Bader charge is not an oxidation state: in a salt it's usually smaller, and in an alloy it also counts how the atoms share the space.", "Our own script averages the atoms' charges, and gives any maximum of the density on a bond between two like atoms of a non-metal or metalloid to those atoms.", "The remaining notes are on the crystal's structure and ground state.", "In our tests on oxides, the gap in r²SCAN with a U missed measured ones by 0.5 eV on average, and was about as often too wide as too narrow.", "r²SCAN+U can choose the wrong magnetic order, or give one to a crystal that really has none.", "With a U, an order of the d orbitals can distort a crystal far more than it really does."], "values": {"mean_charges_e": {"Y": 2.28, "Fe": 1.89, "Cr": 2.08, "O": -1.25}, "charges_of_unlike_sites_e": {"O1": -1.21, "O2": -1.29, "O3": -1.24, "O4": -1.34, "O5": -1.17}, "mean_basin_volumes_Å3": {"Y": 12.2, "Fe": 8.6, "Cr": 6.6, "O": 12.4}}, "structure": {"cell": {"a": 5.745, "b": 7.3, "c": 8.514, "beta": 90.14}, "sites": [["Y", "4e", 0.0028, 0.134, 0.1687], ["Fe", "4e", 0.4955, 0.1101, 0.8543], ["Cr", "4e", 0.2499, 0.5023, 0.9968], ["O", "4e", 0.0096, 0.1615, 0.4427], ["O", "4e", 0.2384, 0.1048, 0.7039], ["O", "4e", 0.2454, 0.6103, 0.8004], ["O", "4e", 0.2665, 0.5013, 0.5024], ["O", "4e", 0.494, 0.648, 0.0724]], "relaxed_in": "r²SCAN+U (U = 2.5 eV on Fe and 1 eV on Cr)", "starting_structure": "a guess, made by putting other elements into another crystal's structure, and relaxing or resizing it with learned potentials"}, "ground_state": {"method": "r²SCAN+U", "program": "our DFT code", "energy_above_hull_meV_per_atom": 10, "magnetic_order": "ferrimagnetic"}, "notes_on_the_results": {"notes": ["The remaining notes are on the crystal's structure and ground state.", "The crystal's relaxation began in space group Pbam with 32 atoms in the primitive cell, and didn't keep that symmetry."]}, "run_times": {"this_property": ["Our DFT code, r²SCAN+U single point with Bader charges (32 atoms, 128 k-points, spin-polarised): 87 s on 16 vCPUs (AMD EPYC)."]}}